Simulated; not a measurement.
{"formula": "Li2CeAcTe4", "space_group": "P2/m", "property": "relaxed structure and formation energy", "method": {"name": "r²SCAN+rVV10", "program": "dft", "known_error": "On compounds with a large volume per atom in our tests, it missed measured formation enthalpies by 0.06 eV per atom and volumes by 1.7% on average."}, "notes": ["A learned potential took the relaxation's first steps, and DFT finished it. No distortion of lower symmetry was looked for, except any that an order of spins or orbitals brings, so the crystal may be unstable against one.", "The values with spin–orbit coupling rest on a further run, with no atom moved and the spins started along c. All the others leave it out.", "The hull is built from a list of measured and predicted phases of these elements, in the same method. Most of those were relaxed by a learned potential and then loosely by DFT, which in a few left the potential's cell as it was.", "A label such as Li1 counts that element's sites, in the structure's order.", "The formation energy is relative to bcc Li, fcc Ce, fcc Ac and trigonal Te.", "Our list of phases has no other structure of this formula, so none was compared.", "r²SCAN leaves the 4f electron of trivalent Ce at the Fermi level, which can make an insulator a metal. A partly filled 4f shell has several states in r²SCAN, and a calculation can end in one that is up to 0.1 eV per atom above the lowest.", "Actinium has no stable isotope, so this crystal is radioactive.", "Its gap is called direct or indirect in the zone of the magnetic cell, which is twice as large as the crystal's primitive cell and folds its bands.", "r²SCAN+rVV10 can choose the wrong magnetic order, or give one to a crystal that really has none.", "The moment on Ce is the spin alone, without the orbital moment, which opposes the spin and is usually larger."], "caution": "Some of these results are doubtful; see the notes after them.", "values": {"formation_energy_eV_per_atom": -1.543, "energy_above_hull_meV_per_atom": 43, "cohesive_energy_eV_per_atom": 4.22, "band_gap_eV": 0.98, "gap_is_direct": true, "least_direct_gap_eV": 0.98, "density_g_per_cm3": 5.74, "volume_Å3_per_atom": 32.23, "magnetic_order": "antiferromagnetic", "kind_of_order_is_decided_in_this_method": true, "net_moment_μB_per_formula_unit": 0.0, "formation_energy_with_spin_orbit_eV_per_atom": -1.536, "band_gap_with_spin_orbit_eV": 0.93, "dimensions_of_bonding": 3, "is_polar": false, "nearest_neighbours_Å": {"Li–Te": 3.07, "Ce–Te": 3.2, "Ac–Te": 3.29}, "neighbours": {"Li1": "6 Te (2 at 3.07 and 4 at 3.08 Å) [LiTe₆ octahedron, angles 84 to 96°]", "Li2": "6 Te (4 at 3.16 and 2 at 3.18 Å) [LiTe₆ octahedron, angles 84 to 96°]", "Ce": "6 Te (2 at 3.20 and 4 at 3.21 Å) [CeTe₆ octahedron]", "Ac": "6 Te (4 at 3.29 and 2 at 3.30 Å) [AcTe₆ octahedron]", "Te1": "3 Li (1 at 3.07 and 2 at 3.16 Å), 2 Ce at 3.21 Å and 1 Ac at 3.30 Å", "Te2": "3 Li (2 at 3.08 and 1 at 3.18 Å), 1 Ce at 3.20 Å and 2 Ac at 3.29 Å"}, "lowest_mixture_of_other_formulas": [{"formula": "Li2Te", "space_group": "Fm-3m", "share_of_atoms": 0.375, "formation_energy_eV_per_atom": -1.178, "structure_is_from": "the Materials Project"}, {"formula": "Ac2Te3", "space_group": "Pnma", "share_of_atoms": 0.312, "formation_energy_eV_per_atom": -1.921, "structure_is_by_analogy": true}, {"formula": "Ce2Te3", "space_group": "Pnma", "share_of_atoms": 0.312, "formation_energy_eV_per_atom": -1.74, "structure_is_from": "the Materials Project"}], "energy_above_that_mixture_meV_per_atom": 43}, "structure": {"cell": {"a": 7.56, "b": 4.584, "c": 7.945, "beta": 110.5}, "sites": [["Li", "1a", 0, 0, 0], ["Li", "1f", 0, 0.5, 0.5], ["Ce", "1e", 0.5, 0.5, 0], ["Ac", "1g", 0.5, 0, 0.5], ["Te", "2m", 0.2364, 0, 0.7541], ["Te", "2n", 0.2313, 0.5, 0.2346]], "relaxed_in": "r²SCAN+rVV10", "before_relaxation": {"source": "a calculated one from the Alexandria database", "space_group": "P2/m", "cell": {"a": 7.584, "b": 4.594, "c": 7.964, "beta": 110.46}, "sites": [["Li", "1a", 0, 0, 0], ["Li", "1f", 0, 0.5, 0.5], ["Ce", "1e", 0.5, 0.5, 0], ["Ac", "1g", 0.5, 0, 0.5], ["Te", "2m", 0.2369, 0, 0.755], ["Te", "2n", 0.2313, 0.5, 0.2341]]}}, "notes_on_the_results": {"notes": ["The lowest orders that were compared lie within 1 meV per magnetic atom of each other, so in this method the crystal would order only below about 10 K, if at all, unless other pairs of spins couple more strongly.", "Through its 6 Te, Li1 shares edges with 6 Li, 4 Ce and 2 Ac, and corners with 6 Ac. Through its 6 Te, Li2 shares edges with 6 Li, 2 Ce and 4 Ac, and corners with 6 Ce. Through its 6 Te, Ce shares edges with 6 Li, 2 Ce and 4 Ac, and corners with 6 Li. Through its 6 Te, Ac shares edges with 6 Li, 4 Ce and 2 Ac, and corners with 6 Li.", "Beside the open 4f shell of trivalent Ce, the gap in r²SCAN+rVV10 usually opens at the 4f levels, and one of this size was typically a third of HSE06's in our tests."]}, "run_times": {"relaxation_and_ground_state": ["The learned potential PET-MAD, first guess at the structure, which DFT may not use (8 atoms): 11 s on 4 vCPUs (AMD EPYC).", "r²SCAN+rVV10 single point, 5 runs (8 atoms): from 55 s (80 k-points, light settings) to 2.5 min (36 k-points, spin-polarised) on 4 vCPUs (Intel Xeon), summing to 7.3 min.", "r²SCAN+rVV10 single point, 14 runs (spin-polarised): from 14 s to 2.4 min (both of those: 16 atoms, 40 k-points, light settings) on 16 vCPUs, summing to 16 min.", "r²SCAN+rVV10 relaxation, 4 runs (spin-polarised): from 48 s (8 atoms, 160 k-points, 2 steps) to 4.5 min (8 atoms, 80 k-points, 11 steps) on 16 vCPUs, summing to 9.8 min.", "r²SCAN+rVV10 single point with band energies, 3 runs (16 atoms, spin-polarised): from 38 s (16 k-points, bands at 10 k-points) to 92 s (80 k-points, bands at 31 k-points) on 16 vCPUs, summing to 3.2 min.", "r²SCAN+rVV10+SOC single point with band energies (16 atoms, 16 k-points, bands at 10 k-points): 7.6 min on 16 vCPUs (Intel Xeon).", "Together these used 10 vCPU-hours."]}}